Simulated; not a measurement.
{"formula": "C6H15Cu6NS5", "space_group": "P-1", "property": "electric field gradients and quadrupole couplings", "method": {"name": "r²SCAN+rVV10", "program": "dft", "known_error": "In our tests on 74 crystals, 83 quadrupole couplings of various elements lay typically 10% from the measured ones, and within 25% four times in five, though small ones can be far off."}, "notes": ["The gradients are for atoms at rest. Vzz is the tensor's principal value of largest size. A coupling is the size of eQVzz/h, for the isotope's tabulated quadrupole moment Q (Stone, IAEA, INDC(NDS)-0833, 2021). A site's number counts its element's sites in the structure's order.", "Our tests had no ²H, and no ¹⁴N in a molecule. Where water or a CH₃, NH₃ or NH₄ group turns, a measured coupling is an average, and can be far smaller.", "The remaining notes are on the crystal's structure and ground state.", "r²SCAN+rVV10 puts Cu's and Ag's filled d levels too high, so such a compound's gap is typically 0.6 to 1.1 eV too narrow, and can close."], "caution": "The crystal's structure or ground state is in some doubt; see the notes after the results.", "values": {"sites": {"N": {"Vzz_1e21_V_per_m2": -5.85, "asymmetry": 0.13, "isotope": "14N", "quadrupole_coupling_size_MHz": 2.89, "highest_NQR_line_MHz": 2.26}, "H1": {"Vzz_1e21_V_per_m2": 2.73, "asymmetry": 0.03, "isotope": "2H", "quadrupole_coupling_size_MHz": 0.189, "highest_NQR_line_MHz": 0.143}, "H2": {"Vzz_1e21_V_per_m2": 2.77, "asymmetry": 0.04, "isotope": "2H", "quadrupole_coupling_size_MHz": 0.192, "highest_NQR_line_MHz": 0.146}, "H3": {"Vzz_1e21_V_per_m2": 2.8, "asymmetry": 0.03, "isotope": "2H", "quadrupole_coupling_size_MHz": 0.194, "highest_NQR_line_MHz": 0.147}, "H4": {"Vzz_1e21_V_per_m2": 2.77, "asymmetry": 0.03, "isotope": "2H", "quadrupole_coupling_size_MHz": 0.192, "highest_NQR_line_MHz": 0.145}, "H5": {"Vzz_1e21_V_per_m2": 2.78, "asymmetry": 0.04, "isotope": "2H", "quadrupole_coupling_size_MHz": 0.192, "highest_NQR_line_MHz": 0.146}, "H6": {"Vzz_1e21_V_per_m2": 2.72, "asymmetry": 0.03, "isotope": "2H", "quadrupole_coupling_size_MHz": 0.188, "highest_NQR_line_MHz": 0.142}, "H7": {"Vzz_1e21_V_per_m2": 2.85, "asymmetry": 0.04, "isotope": "2H", "quadrupole_coupling_size_MHz": 0.197, "highest_NQR_line_MHz": 0.15}, "H8": {"Vzz_1e21_V_per_m2": 2.81, "asymmetry": 0.04, "isotope": "2H", "quadrupole_coupling_size_MHz": 0.194, "highest_NQR_line_MHz": 0.148}, "H9": {"Vzz_1e21_V_per_m2": 2.79, "asymmetry": 0.03, "isotope": "2H", "quadrupole_coupling_size_MHz": 0.193, "highest_NQR_line_MHz": 0.146}, "H10": {"Vzz_1e21_V_per_m2": 2.76, "asymmetry": 0.04, "isotope": "2H", "quadrupole_coupling_size_MHz": 0.19, "highest_NQR_line_MHz": 0.145}, "H11": {"Vzz_1e21_V_per_m2": 2.82, "asymmetry": 0.04, "isotope": "2H", "quadrupole_coupling_size_MHz": 0.195, "highest_NQR_line_MHz": 0.148}, "H12": {"Vzz_1e21_V_per_m2": 2.88, "asymmetry": 0.03, "isotope": "2H", "quadrupole_coupling_size_MHz": 0.199, "highest_NQR_line_MHz": 0.151}, "H13": {"Vzz_1e21_V_per_m2": 2.74, "asymmetry": 0.03, "isotope": "2H", "quadrupole_coupling_size_MHz": 0.189, "highest_NQR_line_MHz": 0.144}, "H14": {"Vzz_1e21_V_per_m2": 2.87, "asymmetry": 0.04, "isotope": "2H", "quadrupole_coupling_size_MHz": 0.198, "highest_NQR_line_MHz": 0.151}, "H15": {"Vzz_1e21_V_per_m2": 2.79, "asymmetry": 0.05, "isotope": "2H", "quadrupole_coupling_size_MHz": 0.193, "highest_NQR_line_MHz": 0.147}, "Cu1": {"Vzz_1e21_V_per_m2": 7.78, "asymmetry": 0.47, "Vzz_axis": "at 84° to its shortest bond (to S)", "isotope": "63Cu", "quadrupole_coupling_size_MHz": 41.4, "highest_NQR_line_MHz": 21.4}, "Cu2": {"Vzz_1e21_V_per_m2": 7.64, "asymmetry": 0.21, "Vzz_axis": "at 88° to its shortest bond (to S)", "isotope": "63Cu", "quadrupole_coupling_size_MHz": 40.6, "highest_NQR_line_MHz": 20.5}, "Cu3": {"Vzz_1e21_V_per_m2": 10.7, "asymmetry": 0.49, "Vzz_axis": "at 89° to its shortest bond (to N)", "isotope": "63Cu", "quadrupole_coupling_size_MHz": 57.1, "highest_NQR_line_MHz": 29.7}, "Cu4": {"Vzz_1e21_V_per_m2": 12.5, "asymmetry": 0.41, "Vzz_axis": "at 89° to its shortest bond (to C)", "isotope": "63Cu", "quadrupole_coupling_size_MHz": 66.5, "highest_NQR_line_MHz": 34.2}, "Cu5": {"Vzz_1e21_V_per_m2": 7.76, "asymmetry": 0.44, "Vzz_axis": "at 83° to its shortest bond (to S)", "isotope": "63Cu", "quadrupole_coupling_size_MHz": 41.3, "highest_NQR_line_MHz": 21.3}, "Cu6": {"Vzz_1e21_V_per_m2": 9.47, "asymmetry": 0.1, "Vzz_axis": "at 86° to its shortest bond (to S)", "isotope": "63Cu", "quadrupole_coupling_size_MHz": 50.4, "highest_NQR_line_MHz": 25.2}, "C1": {"Vzz_1e21_V_per_m2": 2.55, "asymmetry": 0.06}, "C2": {"Vzz_1e21_V_per_m2": 2.86, "asymmetry": 0.15}, "C3": {"Vzz_1e21_V_per_m2": -6.21, "asymmetry": 0.03}, "C4": {"Vzz_1e21_V_per_m2": 3.01, "asymmetry": 0.06}, "C5": {"Vzz_1e21_V_per_m2": 2.69, "asymmetry": 0.08}, "C6": {"Vzz_1e21_V_per_m2": 2.94, "asymmetry": 0.06}, "S1": {"Vzz_1e21_V_per_m2": 16.5, "asymmetry": 0.31, "isotope": "33S", "quadrupole_coupling_size_MHz": 27.8, "highest_NQR_line_MHz": 14.1}, "S2": {"Vzz_1e21_V_per_m2": 16.1, "asymmetry": 0.42, "isotope": "33S", "quadrupole_coupling_size_MHz": 26.9, "highest_NQR_line_MHz": 13.9}, "S3": {"Vzz_1e21_V_per_m2": 14.2, "asymmetry": 0.24, "isotope": "33S", "quadrupole_coupling_size_MHz": 23.7, "highest_NQR_line_MHz": 12.0}, "S4": {"Vzz_1e21_V_per_m2": 16.1, "asymmetry": 0.29, "isotope": "33S", "quadrupole_coupling_size_MHz": 27.0, "highest_NQR_line_MHz": 13.7}, "S5": {"Vzz_1e21_V_per_m2": 16.6, "asymmetry": 0.47, "isotope": "33S", "quadrupole_coupling_size_MHz": 27.8, "highest_NQR_line_MHz": 14.4}}}, "structure": {"cell": {"a": 8.472, "b": 8.785, "c": 12.019, "alpha": 68.52, "beta": 83.57, "gamma": 64.74}, "sites": [["N", "2i", 0.1216, 0.1816, 0.4074], ["H", "2i", 0.2148, 0.3087, 0.6411], ["H", "2i", 0.122, 0.6134, 0.3683], ["H", "2i", 0.1827, 0.7834, 0.3706], ["H", "2i", 0.1496, 0.547, 0.5782], ["H", "2i", 0.2722, 0.6713, 0.2649], ["H", "2i", 0.2551, 0.8842, 0.0574], ["H", "2i", 0.3709, 0.3986, 0.6312], ["H", "2i", 0.3673, 0.8599, 0.9266], ["H", "2i", 0.3781, 0.9535, 0.3247], ["H", "2i", 0.4087, 0.2387, 0.4656], ["H", "2i", 0.3837, 0.7574, 0.5268], ["H", "2i", 0.429, 0.4473, 0.4077], ["H", "2i", 0.4642, 0.6976, 0.0696], ["H", "2i", 0.5852, 0.1513, 0.7846], ["H", "2i", 0.4567, 1.0389, 0.7798], ["Cu", "2i", 0.013, 0.1454, 0.1141], ["Cu", "2i", -0.002, 0.3172, 0.88], ["Cu", "2i", 0.0578, 0.3122, 0.2394], ["Cu", "2i", 0.2137, 0.9828, 0.675], ["Cu", "2i", 0.2671, 0.6233, 0.8228], ["Cu", "2i", 0.3142, 0.3875, 0.1483], ["C", "2i", 0.1572, 0.7234, 0.3137], ["C", "2i", 0.2345, 0.4216, 0.6452], ["C", "2i", 0.1559, 0.104, 0.5099], ["C", "2i", 0.3413, 0.7875, 0.0166], ["C", "2i", 0.4135, 0.9618, 0.2334], ["C", "2i", 0.4937, 0.3049, 0.4207], ["S", "2i", 0.0249, 0.108, 0.7936], ["S", "2i", 0.1841, 0.4345, 0.7942], ["S", "2i", 0.232, 0.6543, 0.0052], ["S", "2i", 0.2582, 0.1708, 0.127], ["S", "2i", 0.4554, 0.7276, 0.723]], "relaxed_in": "r²SCAN+rVV10", "starting_structure": "a measured one from the Crystallography Open Database"}, "ground_state": {"method": "r²SCAN+rVV10", "program": "dft", "energy_above_hull_meV_per_atom": 142, "magnetic_order": "none"}, "notes_on_the_results": {"notes": ["By Löwdin's projections, Cu3's d orbitals hold 9.75 electrons, and dxy + dx²−y² − (dxz + dyz)/2 − dz² is −0.02, with z along the axis of Vzz; Cu4's d orbitals hold 9.74 electrons, and dxy + dx²−y² − (dxz + dyz)/2 − dz² is −0.07, with z along the axis of Vzz; Cu6's d orbitals hold 9.81 electrons, and dxy + dx²−y² − (dxz + dyz)/2 − dz² is −0.02, with z along the axis of Vzz. These counts move charge from anions to cations, so they compare only between sites with like neighbours, and to about 0.03 electron. A positive imbalance makes Vzz more positive, but uneven p orbitals, which aren't counted, often outweigh it.", "The remaining notes are on the crystal's structure and ground state.", "The crystal's relaxation moved far from the starting structure.", "Its volume ends 7% smaller than in the measured structure from which it began."]}, "run_times": {"this_property": ["r²SCAN+rVV10 single point with electric field gradients (66 atoms, 60 k-points): 68 s on 16 vCPUs (AMD EPYC).", "r²SCAN+rVV10 single point (66 atoms, 60 k-points): 97 s on 16 vCPUs (AMD EPYC).", "Together these used 44 vCPU-minutes."]}}